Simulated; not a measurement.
{"formula": "C18H4CuF10N2O4", "space_group": "P-1", "property": "band gap and magnetic moments under pressure", "method": {"name": "r²SCAN+rVV10, from cells of slightly less and more volume with the shape and atoms relaxed, at 0 K", "program": "dft", "known_error": "In our tests of r²SCAN on nine mostly stiff crystals without moments, the gap's dE/d ln V was on average 1.0 eV from the measured one and its dE/dP 7 meV per GPa, though a soft crystal's error per GPa can be many times that, and those tests say nothing of a magnet's slopes."}, "notes": ["The remaining notes are on the crystal's structure and ground state.", "Without a U, the gap in r²SCAN+rVV10 of a compound with moments on an open d shell can be several times too narrow.", "r²SCAN+rVV10 can choose the wrong magnetic order, or give one to a crystal that really has none."], "values": {"gap_slope_with_pressure_meV_per_GPa": null, "gap_slope_with_log_volume_eV": null, "least_direct_gap_slope_with_log_volume_eV": null, "log_moment_slope_with_log_volume": null, "hydrostatic_bulk_modulus_GPa": null}, "structure": {"cell": {"a": 4.65, "b": 12.646, "c": 14.962, "alpha": 91.53, "beta": 93.1, "gamma": 89.68}, "sites": [["Cu", "2i", 0.2388, 0.2509, 0.019], ["C", "2i", 0.1086, 0.5798, 0.0515], ["C", "2i", 0.2046, 0.4772, 0.0634], ["C", "2i", 0.2009, 0.7509, 0.8548], ["C", "2i", 0.2346, 0.2406, 0.8329], ["C", "2i", 0.2191, 0.8699, 0.7205], ["C", "2i", 0.2937, 0.0223, 0.0567], ["C", "2i", 0.3063, 0.7783, 0.7651], ["C", "2i", 0.3324, 0.3681, 0.7114], ["C", "2i", 0.3308, 0.7799, 0.3739], ["C", "2i", 0.3702, 0.2574, 0.355], ["C", "2i", 0.3333, 0.8985, 0.6408], ["C", "2i", 0.3609, 0.2676, 0.7457], ["C", "2i", 0.3632, 0.6787, 0.4072], ["C", "2i", 0.4018, 0.9206, 0.0468], ["C", "2i", 0.456, 0.1645, 0.3959], ["C", "2i", 0.4651, 0.3958, 0.6347], ["C", "2i", 0.4732, 0.8062, 0.2987], ["C", "2i", 0.488, 0.2848, 0.2759], ["O", "2i", 0.0186, 0.1856, 0.8344], ["O", "2i", 0.0502, 0.2155, 0.1283], ["O", "2i", 0.3613, 0.6996, 0.9071], ["O", "2i", 0.3802, 0.28, 0.9009], ["N", "2i", 0.0937, 0.3982, 0.0119], ["N", "2i", 0.3907, 0.1015, 0.0095], ["H", "2i", 0.1302, 0.0403, 0.1036], ["H", "2i", 0.2003, 0.6447, 0.0918], ["H", "2i", 0.3171, 0.8572, 0.0844], ["H", "2i", 0.3715, 0.4575, 0.1133], ["F", "2i", 0.0275, 0.9366, 0.7543], ["F", "2i", 0.172, 0.4409, 0.753], ["F", "2i", 0.1651, 0.85, 0.4148], ["F", "2i", 0.1746, 0.3193, 0.392], ["F", "2i", 0.2311, 0.6536, 0.4803], ["F", "2i", 0.2456, 0.9859, 0.6005], ["F", "2i", 0.3352, 0.1363, 0.4698], ["F", "2i", 0.4297, 0.4915, 0.6011], ["F", "2i", 0.397, 0.3757, 0.2411], ["F", "2i", 0.4429, 0.9035, 0.2672]], "relaxed_in": "r²SCAN+rVV10", "starting_structure": "a measured one from the Crystallography Open Database"}, "ground_state": {"method": "r²SCAN+rVV10", "program": "dft", "energy_above_hull_meV_per_atom": 325, "band_gap_eV": 1.77, "magnetic_order": "antiferromagnetic"}, "notes_on_the_results": {"notes": ["Under pressure the structure rearranges, with atoms moving by up to 0.18 Å, so the numbers that follow may be far off, and don't count as results. With 2% less and more volume (steps of 0.02 in ln V), and the shape and atoms relaxed, in the same magnetic order, the pressure changes by +0.23 and −0.23 GPa, which is a bulk modulus of 11.6 GPa. Each 1% of volume changes a by 0.53%, b by 0.33% and c by 0.13%, and the angles too. The r²SCAN+rVV10 gap changes by −1 meV when squeezed and by +1 meV when stretched, so dE/d ln V is 0.06 eV and dE/dP is −5.3 meV per GPa. The least direct gap changes by +2 meV when squeezed and by −8 meV when stretched, so its dE/d ln V is −0.26 eV and its dE/dP is 22.3 meV per GPa. The moments are too weak for a slope, at 0.031 μB per atom. From the squeezed cell to the stretched one, the integral of the spin density's size is 0.031, 0.031 and 0.031 μB per atom.", "The remaining notes are on the crystal's structure and ground state.", "Its volume ends 9% smaller than in the measured structure from which it began. The calculation leaves out thermal and zero-point expansion."]}, "run_times": {"this_property": ["r²SCAN+rVV10 relaxation in a fixed cell, 11 runs (78 atoms, 48 k-points, spin-polarised): from 3.9 min (1 step) to 19 min (10 steps) on 16 vCPUs (Intel Xeon), summing to 2.3 h.", "r²SCAN+rVV10 single point with band energies, 3 runs (78 atoms, 48 k-points, spin-polarised): from 3.6 min to 5.6 min (both of those: bands at 26 k-points) on 16 vCPUs (Intel Xeon), summing to 13 min.", "Together these used 40 vCPU-hours."]}}